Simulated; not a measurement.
{"formula": "Ca2GeTe3", "space_group": "Immm", "property": "band gap under pressure", "method": {"name": "r²SCAN+rVV10, from cells of slightly less and more volume with the shape and atoms relaxed, at 0 K", "program": "dft", "known_error": "In our tests of r²SCAN on nine mostly stiff crystals without moments, the gap's dE/d ln V was on average 1.0 eV from the measured one and its dE/dP 7 meV per GPa, though a soft crystal's error per GPa can be many times that."}, "notes": ["The slopes leave out spin–orbit coupling, which can change them.", "The remaining notes are on the crystal's structure and ground state.", "The gap in r²SCAN+rVV10 is typically 20 to 30% too narrow, by our tests."], "caution": "Some of these results are doubtful; see the notes after them.", "values": {"gap_slope_with_pressure_meV_per_GPa": -11.2, "gap_slope_with_log_volume_eV": 0.5, "least_direct_gap_slope_with_log_volume_eV": 0.46, "hydrostatic_bulk_modulus_GPa": 45.0}, "structure": {"cell": {"a": 4.404, "b": 6.221, "c": 13.285}, "sites": [["Ca", "4i", 0, 0, 0.3322], ["Ge", "2a", 0, 0, 0], ["Te", "2d", 0.5, 0, 0.5], ["Te", "4j", 0.5, 0, 0.1579]], "relaxed_in": "r²SCAN+rVV10", "starting_structure": "a calculated one from the Alexandria database"}, "ground_state": {"method": "r²SCAN+rVV10", "program": "dft", "energy_above_hull_meV_per_atom": 71, "band_gap_eV": 1.29, "band_gap_with_spin_orbit_eV": 1.26, "magnetic_order": "none"}, "notes_on_the_results": {"notes": ["With 2% less and more volume (steps of 0.02 in ln V), and the shape and atoms relaxed, the pressure changes by +0.94 and −0.86 GPa, which is a bulk modulus of 45.0 GPa. Each 1% of volume changes a by 0.35%, b by 0.33% and c by 0.32%.", "The r²SCAN+rVV10 gap changes by −11 meV when squeezed and by +9 meV when stretched, so dE/d ln V is 0.50 eV and dE/dP is −11.2 meV per GPa.", "The least direct gap changes by −10 meV when squeezed and by +9 meV when stretched, so its dE/d ln V is 0.46 eV and its dE/dP is −10.3 meV per GPa.", "A slope of under 1 eV in the volume is within the method's error, so even its sign is unsure."]}, "run_times": {"this_property": ["r²SCAN+rVV10 relaxation in a fixed cell, 6 runs (6 atoms, 192 k-points): from 5 s (1 step) to 7 s (2 steps) on 16 vCPUs (AMD EPYC), summing to 37 s.", "r²SCAN+rVV10 single point with band energies, 3 runs (6 atoms, 48 k-points, bands at 46 k-points): 10 s each on 4 vCPUs (AMD EPYC), summing to 30 s.", "Together these used 12 vCPU-minutes."]}}